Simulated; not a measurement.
{"fragment": "NiI2", "formula": "NiI2", "face": "δ-Ni₂Si(100)", "about": "Part of a network of reactions for the thermal atomic layer deposition of Ni2Si on itself. The slab was cut from the crystal at rev-vdW-DF2's lattice (a = 5.016, b = 3.715, c = 7.040 Å), and is 6.9 Å thick, with its lowest 44% of atoms held and Ni outermost. In rev-vdW-DF2 it had the lowest surface energy, by only 1 to 3%, of 57 endings of 9 low-index faces that aren't polar, each in its smallest cell, at chemical potentials midway between those of the film's equilibria with its two neighbouring solids. In rev-vdW-DF2's tests of this slab with Cl, CO and an adatom, a finer k-mesh than the energies' moved an energy of adsorption by up to 0.007 eV (0.5%), a wider cell (where the site was the same) by 0.009 eV (0.7%), and more held layers by 0.07 eV (5.0%), where the percentages are of those energies' mean size. The film is taken to be this form of the crystal, though it may grow in another, or be amorphous.", "method": "Plane-wave PAW DFT. rev-vdW-DF2 made the structures and vibrations, from starts that learned potentials proposed, and r²SCAN+rVV10, optB88-vdW and RPBE are single points on those structures. optB88-vdW is close kin to rev-vdW-DF2, so their agreement shows little, and RPBE has no dispersion, so it binds large fragments too weakly. A star marks what is adsorbed. Each fragment is alone in its cell on a clean face, where a film that grows is crowded and rough. Energies are electronic, with no zero-point energy unless they say so. The slab is Ni48Si24, with its lowest 32 atoms held, in a cell of 1.05 nm² by 22.5 Å, with a dipole correction. Its k-mesh is 2×2 shifted for structures and 3×3 for energies, which are extrapolated from a Gaussian smearing of 0.2 eV. Each energy had a search for lower electronic states. rev-vdW-DF2's also tested for a magnet, and the other methods have spin only where it found one. Free molecules and solids were relaxed in rev-vdW-DF2 too, in cells and meshes of their own, and each method has one cutoff for them and the slab. Atoms count as bonded within 1.22 times the sum of their covalent radii plus 0.1 Å, and hollows of different stacking aren't told apart. Wavenumbers are with the slab held still, so by the reduced mass the stretch of a bond to one of its atoms is too low, by up to about half where that atom is much the lighter.", "search": "The learned potential PET-MAD relaxed 112 starts, which were made by docking it at random sites. It then tried 64 changes to the lowest. Another learned potential relaxed 144 more starts. DFT relaxed 2 of the proposed structures.", "known_errors": ["Against 9 binding energies of H, O and small molecules on Ru, Rh and Ir, derived from measurements, the mean absolute error was 0.33 eV (29% of the mean size) in rev-vdW-DF2, 0.49 (43%) in r²SCAN+rVV10, 0.33 (29%) in optB88-vdW and 0.29 (25%) in RPBE. In rev-vdW-DF2, all of them were too strong. RPBE's error is mostly that of NH₃ and two alkanes, which it binds too weakly or not at all. In rev-vdW-DF2, 7 differences between them of over 0.2 eV (0.61 on average) were 25% off, and 100% had the right sign. So rev-vdW-DF2 missed our pass mark (0.2 eV and 25%, with differences under 50% off and 85% right in sign). Trends between faces are barely tested. No measured case had a halogen, a precursor or a large ligand, or was on Mo or a compound.", "In all 26 whole reactions that were checked against tabulated enthalpies (of metal halides, carbonyls and RuO₄), all four methods put the way from the gaseous precursor to the film too far uphill, by a mean 1.6 to 1.9 eV a molecule (47% to 57% of the mean size). Their spread doesn't show this error, and how it's shared among the steps is unknown.", "A random 75 early fragments were searched again, about three times as hard and from another seed. In rev-vdW-DF2 that found a state over 0.1 eV lower (3% of a mean formation energy) in 6 of them, by at most 0.8 eV. The larger ones among them had had about 50 to 65 starts on PET-MAD, where later ones have 112."], "first_starts_that_became_something_else_on_PET-MAD": {"NiI* + I*": 27}, "adsorption_energy_eV": {"reaction": "NiI2(g) → NiI2*", "unpaired_electrons_in_the_gas": 2, "rev-vdW-DF2": -4.72, "r²SCAN+rVV10": -4.61, "optB88-vdW": -4.52, "RPBE": -3.35, "range": "1.37 eV, 32% of their mean size (0.20 eV without RPBE)", "signs": "agree"}, "formation_energy_eV": {"reaction": "Ni(solid) + 2 HI(g) → NiI2* + H2(g)", "rev-vdW-DF2": -3.83, "r²SCAN+rVV10": -4.02, "optB88-vdW": -3.79, "RPBE": -2.95, "range": "1.07 eV, 29% of their mean size (0.23 eV without RPBE)", "signs": "agree"}, "desorption": {"about": "Whole, by detailed balance with an ideal gas, assuming that every collision sticks with no barrier, on 15 sites a nm². It may react sooner. The adsorbate's atoms vibrate harmonically on a rigid slab, with imaginary modes and those under 50 cm⁻¹ raised to that, which understates the entropy of what is loosely bound.", "°C": [200, 300, 400], "rev-vdW-DF2_zero_point_change_on_adsorbing_eV": 0.02, "free_energy_of_adsorption_at_10_Pa_eV": {"rev-vdW-DF2": [-3.34, -3.07, -2.79], "r²SCAN+rVV10": [-3.23, -2.96, -2.68], "optB88-vdW": [-3.14, -2.87, -2.59], "RPBE": [-1.98, -1.7, -1.43]}, "log10_rate_constant_per_s": {"rev-vdW-DF2": [-32.0, -23.4, -17.3], "r²SCAN+rVV10": [-30.8, -22.4, -16.5], "optB88-vdW": [-29.8, -21.6, -15.8], "RPBE": [-17.4, -11.3, -7.1], "range": [14.6, 12.1, 10.2], "range_without_RPBE": [2.2, 1.8, 1.5]}}, "in_rev-vdW-DF2": {"bonded": "Ni to 4 Ni and 2 Si; I to 2 Ni; I to 2 Ni and 1 Si", "bonds_to_the_slab_Å": {"Ni1–Si(s)": [2.28, 2.28], "Ni1–Ni(s)": [2.5, 2.59, 2.77, 2.77], "I2–Ni(s)": [2.64, 2.64], "I3–Ni(s)": [2.75, 2.75], "I3–Si(s)": [3.1]}, "own_bonds_Å": {"Ni1–I2": 2.59, "Ni1–I3": 2.55}, "bader_charge_e": -0.44, "bader_charges_e": {"Ni1": -0.03, "I2": -0.21, "I3": -0.2}, "work_function_eV": {"clean": 4.95, "with_it": 4.73}, "d_band_centre_of_the_bonded_atoms_when_clean_eV": -1.58, "largest_move_of_a_slab_atom_Å": 0.44, "wavenumbers_cm-1": "35 48 67 76 91 104 166 178 215", "structure_Å": "Ni1 0.00 0.00 0.52; I2 1.46 1.54 2.01; I3 -1.51 -1.59 1.82; Ni(s) -0.68 -0.72 -1.88; Ni(s) 1.05 1.11 -1.47; Si(s) -1.18 1.53 -0.69; Si(s) 1.59 -1.10 -0.69; Ni(s) -2.63 -0.26 -0.30; Ni(s) -0.11 -2.64 -0.30; Ni(s) 0.46 3.02 0.06; Ni(s) 2.99 0.63 0.06; Si(s) -2.29 -2.41 -1.07"}, "doubts": ["Some of these results are doubtful; see the notes after them."], "notes_on_the_results": {"doubts": ["In DFT 1 of its 2 starts didn't stay whole, and the lowest of those became NiI* + I*, so this minimum may be a high and short-lived one, whose energy is no guide to how strongly the face binds it."]}, "run_times": ["a search for a fragment's poses with the learned potential PET-MAD (75 atoms): 549 s on 16 vCPUs (Intel Xeon).", "relaxations with a learned potential, and not DFT (75 atoms): 15 s on one shared H100.", "rev-vdW-DF2 relaxation of a slab, 3 runs (72 to 75 atoms): 23 to 142 s each on 16 vCPUs (AMD EPYC, Intel Xeon).", "rev-vdW-DF2 single point on a slab, with a search for lower electronic states, 3 runs (72 to 75 atoms): 21 to 540 s each on 16 vCPUs (AMD EPYC, Intel Xeon).", "r²SCAN+rVV10 single point on a slab, with a search for lower electronic states, 2 runs (72 to 75 atoms): 89 to 103 s each on 16 vCPUs (AMD EPYC).", "optB88-vdW single point on a slab, with a search for lower electronic states, 2 runs (72 to 75 atoms): 32 to 41 s each on 16 vCPUs (AMD EPYC).", "RPBE single point on a slab, with a search for lower electronic states, 2 runs (72 to 75 atoms): 26 to 59 s each on 16 vCPUs (AMD EPYC, Intel Xeon).", "rev-vdW-DF2 force constants of an adsorbate by finite differences in the DFT code (75 atoms): 324 s on 16 vCPUs (Intel Xeon)."]}